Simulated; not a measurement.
{"formula": "HfGeVO6", "space_group": "P4_2nm", "property": "orbital make-up of the electronic states", "method": {"name": "r²SCAN+U (U = 1 eV on V), with Löwdin's projections of the states", "program": "our DFT code", "known_error": "In our tests on eleven compounds of Cr to Ni, VASP's U, which acts on other orbitals than our DFT code's, gave the d states 1 to 9 points more of the valence edge, in one made the lowest empty state another band's, and moved the d states' centre up by up to 0.4 eV and the anion's p down by up to 0.6 in the five where those were compared, while another choice of orbitals often changes a share by 10 to 60% of itself."}, "notes": ["Our DFT code projects the states on free atoms' orbitals, made orthogonal by Löwdin's method, and our own script averages over energy, so counts and shares are approximate.", "A shell's centre is the mean energy of the middle 80% of its filled states, over all its element's atoms, and its marks are the means around their 10% and 90% points. Its count includes its share of the bonds, so a formally empty shell has one too.", "What a shell has below the lowest energy that is counted, as in the 2s bands of N, O and F, is left out, so its count can be short.", "Energies are from the valence-band top, and states are counted down to −12 eV, or −17 for Ge 4s. A shell may have gaps between its marks, so its centre is a mean and needn't be a level. Weight in a distant band can pull a mark far out, and the centre too.", "The U lowers the filled states of the shell that it acts on and raises the empty ones, so these figures depend on its size.", "The shares of the highest filled and the lowest empty state are means over any states that are degenerate with them. Those within 0.3 eV can differ, since a flatter band nearby can outweigh that state.", "The rest of the states lies in shells that aren't named, such as most elements' outer s, or in no orbital, as between the atoms. Most metals' empty p shells aren't projected on, so their neighbours' counts and shares take in part of that weight.", "These states are calculated without spin–orbit coupling, which would split Hf 5d.", "The remaining notes are on the crystal's structure and ground state.", "r²SCAN+U can choose the wrong magnetic order, or give one to a crystal that really has none.", "A U can give moments to a compound with one d electron that really has none, as it does the metal SrVO₃, and VO₂, whose ions really pair."], "caution": "The crystal's structure or ground state is in some doubt; see the notes after the results.", "values": {"filled_shells": {"Hf 5d": {"electrons_per_atom": 1.6, "centre_eV": -4.01, "lower_mark_eV": -6.4, "upper_mark_eV": -1.8}, "Ge 4s": {"electrons_per_atom": 0.6, "centre_eV": -8.16, "lower_mark_eV": -8.4, "upper_mark_eV": -5.4}, "Ge 4p": {"electrons_per_atom": 0.9, "centre_eV": -5.34, "lower_mark_eV": -6.3, "upper_mark_eV": -3.1}, "V 3d": {"electrons_per_atom": 2.9, "centre_eV": -2.96, "lower_mark_eV": -5.7, "upper_mark_eV": -0.1}, "O 2p": {"electrons_per_atom": 4.9, "centre_eV": -3.15, "lower_mark_eV": -6.0, "upper_mark_eV": -1.2}}, "shares_within_0.3_eV_of_the_valence_band_top_percent": {"V 3d": 67, "O 2p": 27, "Hf 5d": 1, "Ge 4s": 1, "Ge 4p": 1, "the rest": 2}, "shares_within_0.3_eV_of_the_conduction_band_bottom_percent": {"V 3d": 76, "O 2p": 18, "Hf 5d": 3, "Ge 4p": 1, "the rest": 2}, "shares_of_the_highest_filled_state_percent": {"V 3d": 66, "O 2p": 29, "Ge 4p": 2, "Hf 5d": 1, "Ge 4s": 1, "the rest": 2}, "shares_of_the_lowest_empty_state_percent": {"V 3d": 80, "O 2p": 16, "Ge 4p": 2, "Hf 5d": 1, "the rest": 2}}, "structure": {"cell": {"a": 4.573, "c": 9.066}, "sites": [["Hf", "2a", 0, 0, 0], ["Ge", "2a", 0, 0, 0.3372], ["V", "2a", 0, 0, 0.6683], ["O", "4c", 0.1827, 0.1827, 0.501], ["O", "4c", 0.2044, 0.2044, 0.1824], ["O", "4c", 0.2083, 0.2083, 0.8316]], "relaxed_in": "r²SCAN+U (U = 1 eV on V)", "starting_structure": "a calculated one from the Alexandria database"}, "ground_state": {"method": "r²SCAN+U", "program": "our DFT code", "energy_above_hull_meV_per_atom": 75, "magnetic_order": "antiferromagnetic"}, "notes_on_the_results": {"notes": ["The remaining notes are on the crystal's structure and ground state.", "The electrons with a U may settle in several states, and this is the lowest that a search found in this cell."]}, "run_times": {"this_property": ["Our DFT code, r²SCAN+U single point with density of states (18 atoms, 108 k-points, 864-point k-mesh for the density of states, spin-polarised): 81 s on 16 vCPUs (AMD EPYC)."]}}